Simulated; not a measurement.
{"formula": "Hg2VF8", "space_group": "C2/m", "property": "effective masses", "method": {"name": "r²SCAN+U without spin–orbit coupling or phonons, as the bare bands' conductivity masses, averaged over each edge's carriers at 300 K", "program": "The DFT code and BoltzTraP2 26.3.1"}, "notes": ["A carrier's mass is the harmonic mean over directions.", "The distance to the next band is the least at one k-point, among the states within 0.1 eV of the edge.", "The moments are held in their order, which a real crystal may have lost at 300 K. Another order, even of nearly the same energy, can halve or double a heavy mass.", "Values are capped at 50 mₑ. A heavier mass is only rough, and the interpolation's noise can make it far too light.", "These masses can depend strongly on the U, and with the same U two codes differed by a quarter in one of our tests. Real carriers in such a crystal may hop as small polarons, which are left out.", "The remaining notes are on the crystal's structure and ground state.", "In our tests on five chlorides and bromides, the gap in r²SCAN with a U was up to 1.5 eV too narrow. We have tested no fluoride, whose gap may be several eV too narrow.", "r²SCAN+U can choose the wrong magnetic order, or give one to a crystal that really has none.", "A U can give moments to a compound with one d electron that really has none, as it does the metal SrVO₃, and VO₂, whose ions really pair."], "caution": "Some of these results are doubtful; see the notes after them.", "structure": {"cell": {"a": 9.491, "b": 7.348, "c": 4.571, "beta": 110.13}, "sites": [["Hg", "4i", 0.3402, 0, 0.635], ["V", "2a", 0, 0, 0], ["F", "4i", 0.1156, 0, 0.7662], ["F", "4i", 0.4059, 0, 0.1862], ["F", "8j", 0.1292, 0.1748, 0.2587]], "relaxed_in": "r²SCAN+U (U = 1 eV on V)", "starting_structure": "a calculated one from the Alexandria database"}, "values": {"electron_mass_mₑ": 8.8, "electron_masses_by_direction_mₑ": {"at 11° from a": 5.5, "at 11° from the normal to the ab plane": 10, "along b": 17}, "electron_density_of_states_mass_mₑ": 3.8, "effective_density_of_conduction_states_at_300_K_per_cm3": 1.9e+20, "distance_to_the_next_conduction_band_of_its_spin_eV": 0.04, "hole_mass_mₑ": 30, "hole_masses_by_direction_mₑ": {"at 13° from c": 22, "at 13° from the normal to the bc plane": 26, "along b": "over 50"}, "hole_density_of_states_mass_mₑ": 14, "effective_density_of_valence_states_at_300_K_per_cm3": 1.3e+21, "distance_to_the_next_valence_band_of_its_spin_eV": 0.95}, "ground_state": {"method": "r²SCAN+U", "program": "dft", "energy_above_hull_meV_per_atom": 0, "magnetic_order": "antiferromagnetic"}, "notes_on_the_results": {"notes": ["Holes: 21.8 mₑ at 13° from c, 25.7 at 13° from the normal to the bc plane and 62 along b, with a harmonic mean of 29.7. Their density-of-states mass, with all bands and valleys, is 14.1 mₑ. At the edge's own wavevector, the next band of its spin lies 1.17 eV lower. Among the states within 0.1 eV of the edge, that vertical distance falls to about 0.95 eV.", "The gap of these bands, 1.64 eV, is well under HSE06's, 3.38, but HSE06 can overstate the gaps of such compounds, so either may be the nearer.", "The magnetic cell is twice as large as the crystal's primitive cell. That folds the bands, so the next band can be the same one, brought from another wavevector.", "The remaining notes are on the crystal's structure and ground state.", "The crystal's relaxation moved far from the starting structure."], "on_the_method": {"known_error": "We have no test on magnets or on bands as narrow as its electrons' and holes', whose masses depend strongly on the functional and the U, and whose real carriers often hop as small polarons."}}, "run_times": {"this_property": ["r²SCAN+U single point with band energies, 5 runs (22 atoms, 128 k-points, spin-polarised): from 36 s (bands at 91 k-points) to 4.6 min (bands at 320 k-points) on 16 vCPUs (Intel Xeon), summing to 7.8 min.", "BoltzTraP2, band interpolation and Boltzmann transport (22 atoms, 8 bands, 162 irreducible k-points): 4 s on 4 vCPUs (Intel Xeon).", "Together these used 2.1 vCPU-hours."]}}